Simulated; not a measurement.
{"formula": "UO2", "space_group": "Fm-3m", "property": "the band gap in LAK, TASK, mTASK or HLE17, semilocal stand-ins for a hybrid", "method": {"name": "a meta-GGA made for gaps, starting from the crystal as relaxed in r²SCAN+U (U = 1 eV on uranium)", "program": "VASP 6.6.1", "settings": {"functional": "LAK"}, "run_in": "LAK", "in_general": "Each meta-GGA is self-consistent on the ground state's structure and magnetic order, without spin–orbit coupling. Against measured gaps, our mean signed errors for s–p semiconductors and for insulators over 4.5 eV were: TASK +0.1 and −0.5 eV, mTASK +0.4 and +0.5, LAK −0.2 and −2.4, HLE17 −0.3 and −1.7, and r²SCAN −0.6 and −2.5. All were low for oxides with empty d shells, and TASK averaged −0.7 in oxides and fluorides. VASP gives the levels, and our own scripts find the band edges. Any check in GPAW calls Libxc through a wrapper of our own for LAK and HLE17, and makes some of its PAW files afresh.", "caveats": ["In an insulator, potentials of this kind put the f levels of U too near the Fermi level. So a real gap that involves them usually comes out too small, and is often missing where the shell holds electrons."]}, "notes": ["In an insulator, potentials of this kind put the f levels of U too near the Fermi level. So a real gap that involves them usually comes out too small, and is often missing where the shell holds electrons."], "caution": "Some of these results are doubtful; see the notes after them.", "values": {"band_gap_in_LAK_in_eV": 0.52, "excess_of_the_least_direct_gap_over_the_band_gap_in_LAK_in_eV": 0.06}, "structure": {"cell": {"a": 5.486}, "sites": [["U", "4a", 0, 0, 0], ["O", "8c", 0.25, 0.25, 0.25]], "relaxed_in": "r²SCAN+U (U = 1 eV on uranium)", "starting_structure": "a measured one from the Crystallography Open Database"}, "notes_on_the_results": {"notes": ["Band gap in LAK, by VASP, on the structure and in the magnetic order that r²SCAN+U gave: 0.52 eV, indirect. The least direct gap is 0.58 eV. That is in the zone of the magnetic cell, which is twice as large as the crystal's primitive cell and folds its bands. It has no U, but was started by a run in r²SCAN with one, in the ground state's filling of the f orbitals, and ended with markedly different occupations.", "Band gap in r²SCAN+U itself, by our DFT code in the ground state: 1.21 eV, indirect.", "Moments within atomic spheres in LAK: U 1.72 μB (r²SCAN+U has 1.70)."], "on_the_method": {"caveats": ["The run that gave this gap has no U, but was started by a run in r²SCAN with one, in the ground state's filling of the f orbitals, and ended with markedly different occupations."]}}, "run_times": {"this_calculation": ["VASP, LAK ground state and band-edge search, including its r²SCAN+U start (6 atoms, 108 k-points, spin-polarised): 5.7 min on 16 vCPUs (Intel Xeon)."]}}